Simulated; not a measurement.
{"formula": "LaCeCuS4", "space_group": "P2_1/m", "property": "magnetic ground state among collinear orders", "method": {"name": "r²SCAN", "program": "dft", "known_error": "On compounds of Ce, Yb and the actinides in our tests, it told rightly whether a magnet has a net moment or is an antiferromagnet in 29 of 41, and gave moments to 30 of 43 that have no magnetic order. Its competing phases and elements may have used any of our builds. Put on one zero, their energies agreed within 0.13 meV per atom in nine of ten, but about one magnetic run in fifty ended in another state."}, "notes": ["The moments are spins alone, and a site's is that within a sphere whose radius is about 0.4 of its atom's shortest bond.", "The polarisation is averaged over about 0.1 eV.", "r²SCAN leaves the 4f electron of trivalent Ce at the Fermi level, which can make an insulator a metal. A partly filled 4f shell has several states in r²SCAN, and a calculation can end in one that is up to 0.1 eV per atom above the lowest.", "r²SCAN can give a metal moments that are too large, or that the real one lacks, and can choose the wrong order.", "The moment on Ce is the spin alone, without the orbital moment, which opposes the spin and is usually larger."], "caution": "Some of these results are doubtful; see the notes after them.", "values": {"magnetic_order": "ferromagnetic", "kind_of_order_is_decided_in_this_method": false, "net_moment_μB_per_formula_unit": 0.84, "magnetisation_T": 0.064, "site_moments_μB": {"Ce": 0.87}, "spin_polarisation_at_fermi_level_percent": 72, "list_of_orders": [{"order": "spins opposed in none of the Ce–Ce pairs at 4.34 Å, all at 4.78 Å, none at 5.90 Å and none at 7.48 Å", "energy_meV_per_magnetic_atom": -25}, {"order": "spins opposed in none of the Ce–Ce pairs at 4.34 Å, none at 4.78 Å, none at 5.90 Å and all at 7.48 Å", "energy_meV_per_magnetic_atom": -24}, {"order": "spins opposed in none of the Ce–Ce pairs at 4.34 Å, all at 4.78 Å, none at 5.90 Å and all at 7.48 Å", "energy_meV_per_magnetic_atom": -1.8}, {"order": "parallel spins", "energy_meV_per_magnetic_atom": 0}, {"order": "spins opposed in all of the Ce–Ce pairs at 4.34 Å, none at 4.78 Å, none at 5.90 Å and all at 7.48 Å", "energy_meV_per_magnetic_atom": 0.4}]}, "structure": {"cell": {"a": 6.727, "b": 5.814, "c": 8.128, "beta": 107.38}, "sites": [["La", "2e", 0.231, 0.25, 0.432], ["Ce", "2e", 0.2455, 0.25, 0.9378], ["Cu", "2e", 0.7426, 0.25, 0.8115], ["S", "2e", 0.9306, 0.25, 0.6194], ["S", "2e", 0.9233, 0.25, 0.0963], ["S", "4f", 0.4872, 0.5124, 0.7462]], "relaxed_in": "r²SCAN", "starting_structure": "a calculated one from the Alexandria database"}, "ground_state": {"method": "r²SCAN", "program": "dft", "energy_above_hull_meV_per_atom": 32}, "notes_on_the_results": {"notes": ["By their coarse meshes of k-points, the list's energies can be several meV off.", "The magnetic order is undecided, since the states that were compared may fill their orbitals differently. The values are for the one that ends lowest.", "This is the lowest state found from 11 collinear starts. The list's distances and energies, per Ce, are from rougher runs with fewer k-points, on the structure relaxed from parallel spins. With the two compared states relaxed and with the full k-points, the best other state lies 26 meV per Ce higher. The list leaves out further states, from +2.9 up.", "The rougher runs and the final ones disagree by far more than their k-points explain, so they probably reached different fillings of the orbitals. So the differences from parallel spins in the list aren't couplings of the spins, and the order is in doubt."]}}